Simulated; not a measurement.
{"formula": "Ag2CuPS4", "space_group": "I-4", "property": "point defect", "of": {"defect": "S vacancy"}, "method": {"name": "r²SCAN supercell at one k-point, searched from several starting structures in PBEsol, corrected for its size, and set against HSE06's band edges", "program": "VASP 6.6.1, with our DFT code for the band edges and the permittivity, and pydefect 0.10.1 for the correction", "known_error": "Seven anion vacancies' levels were 0.6 eV from measured ones on average; formation energies were 0.5 eV off for Schottky and Frenkel pairs, nearly all in halides, and a like calculation of neutral oxygen vacancies was 0.8 eV off."}, "notes": ["Charges from +2 to 0 were calculated, in a supercell of 48 atoms whose images lie 10.2 Å apart. There, at one mean-value k-point, away from Γ, VASP relaxed seven defect structures with PBEsol, and then, with r²SCAN, the best at each charge that the defect held. A relaxation stops, often at its first step in the second functional, once it is predicted to gain under 4 meV more in the first or 8 meV in the second, and that gain is counted. One that runs out of steps may have up to 50 meV left. The size correction (after Kumagai and Oba) uses a static permittivity taken as 9.2 to 10.2 by axis. In our DFT code's perturbation theory with r²SCAN a polar vibration is too near zero in frequency to fix the permittivity, and that vibration is taken as real and very soft.", "The remaining notes are on the crystal's structure and ground state.", "r²SCAN puts Cu's and Ag's filled d levels too high, so such a compound's gap is typically 0.6 to 1.1 eV too narrow, and can close."], "caution": "Some of these results are doubtful; see the notes after them.", "values": {"host_band_gap_eV": 2.34, "stable_charges": [0], "further_charges_may_be_stable": true, "transition_levels": [], "formation_energy_with_fermi_level_at_valence_band_top_eV": {"+2": 1.38, "0": 1.2}, "formation_energy_with_fermi_level_in_mid_gap_eV": 1.2, "growth_for_these_energies": {"favours_the_defect": "most", "chemical_potentials_from_elements_at_0_K_eV": {"S": -0.5}, "in_equilibrium_with": ["the phases into which the crystal would decompose, in its place", "elemental Ag", "solid Ag₃PS₄ from the Materials Project", "solid AgCu₂PS₄ from the Materials Project", "solid Cu₂P₇ from the Materials Project"]}, "opposite_growth": {"chemical_potentials_from_elements_at_0_K_eV": {"S": 0.0}, "in_equilibrium_with": ["the phases into which the crystal would decompose, in its place", "elemental S"], "adds_to_formation_energy_eV": 0.5}}, "structure": {"cell": {"a": 5.645, "c": 10.004}, "sites": [["Ag", "2a", 0, 0, 0], ["Ag", "2c", 0, 0.5, 0.25], ["Cu", "2b", 0, 0, 0.5], ["P", "2d", 0, 0.5, 0.75], ["S", "8g", 0.1927, 0.27, 0.6307]], "relaxed_in": "r²SCAN", "starting_structure": "a calculated one from the Alexandria database"}, "ground_state": {"method": "r²SCAN", "program": "our DFT code", "energy_above_hull_meV_per_atom": 7, "magnetic_order": "none"}, "notes_on_the_results": {"notes": ["Aligned by the mean electrostatic potential, HSE06's valence-band top lies 0.61 eV below r²SCAN's, and its conduction-band bottom 0.22 eV above r²SCAN's, whose gap is 1.51 eV with the supercell's settings. Unless it is said below, a deep level stays put while those edges move, so its depth changes by that edge's shift.", "The defect is neutral at every Fermi level, with no level in the gap. No positive state was found to be stable in the gap (though the crossing (+2/0) lies only 0.09 eV inside the valence band).", "At a charge of 0, its nearest P (at first 2.07 Å away) moves about 0.2 Å inwards, and its nearest Cu (at first 2.28 Å away) moves about 0.65 Å outwards.", "These energies put the crystal 7 meV per atom above its competing phases of other formulas, which is within the functional's error, so it is taken as level with them, which narrows the chemical potentials' range or fixes them.", "No run was made at a negative charge, since the search stops where PBEsol shows no level of the defect's own for more electrons, so such a state isn't ruled out. Not every starting structure settled in the search for a distortion that traps an electron at a charge of +2, so a lower state at a charge of +1 may have been missed.", "These further numbers aren't settled. A state at a charge of +1 isn't counted, since a carrier is too loosely held for this method to be trusted on its energy. If it is counted, then by r²SCAN's own states, at +2, +1 and 0, (+1/0) lies 0.07 eV above the valence-band top. A carrier in a wide orbital is counted from its band edge there, and moves with it from r²SCAN to HSE06. The energy of so spread a hole depends on the cell. At its one k-point, the perfect crystal's highest filled level lies 0.08 eV below the valence-band top.", "At a charge of +2, where it isn't stable, the last carriers may be the band's own, which only so small a cell holds near the defect."]}, "run_times": {"this_property": ["Our DFT code, r²SCAN single point (8 atoms, 4×4×4 k-mesh): 7 s on 4 vCPUs (AMD EPYC).", "Our DFT code, HSE06 single point with band energies (8 atoms, 4×4×4 k-mesh, bands at 1 k-point): 34 s on 16 vCPUs (AMD EPYC).", "Our DFT code, r²SCAN single point with band energies (8 atoms, 5×5×5 k-mesh, bands at 4 k-points): 8 s on 4 vCPUs (AMD EPYC).", "Our DFT code, r²SCAN DFPT Γ-point phonons, permittivity and Born charges with their ground state (8 atoms, 5×5×5 k-mesh, further k-points of its own for the field's response): 31 s on 16 vCPUs (AMD EPYC).", "pydefect, finite-size charge corrections, 6 runs: 2 s each on 4 vCPUs (AMD EPYC), summing to 12 s.", "Its runs, timed or not, include those on the perfect crystal, and any on an element, but not those behind its hull of competing phases."]}}